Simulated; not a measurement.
{"formula": "Hf7Bi", "space_group": "I4/mmm", "property": "optical response and colour of a metal", "method": {"name": "r²SCAN", "program": "dft", "known_error": "In our tests on 21 metals, its reflectance near 633 nm missed the measured one by 4 percentage points in the median, but by 19 to 28 in copper, TiN and AuAl₂, and in an earlier test by 38 in VN."}, "notes": ["The spectrum is that of independent particles, without local fields or spin–orbit coupling. The free electrons' damping isn't calculated, but taken as 0.1 eV. The transitions between bands are smeared by 0.1 eV, and their lifetimes, which would smooth peaks and dips, are left out.", "A reflectance is a flat surface's at normal incidence, and the colour is that of its mirror reflection in daylight. They and ε are means over polarisations. The film is free-standing and has that mean ε, and the sunlight is AM1.5G. The sphere is far smaller than the wavelength, and a value for a range is a mean over photon energy.", "The lowest plasmon is taken as the first energy at which ε₁ rises through zero with an ε₂ under 2, or under 5 if that zero is sharp. The strongest peak of energy loss can lie far higher. Over 8 eV ε₁ often grazes zero, so the plasmon can be many eV wide, and another zero could have counted. Its energy hasn't been tested against measurement."], "values": {"unscreened_plasma_energy_of_free_electrons_eV": 2.98, "least_unscreened_plasma_energy_over_polarisations_eV": 2.6, "polarisation_of_plasmon_and_onset": "across c", "lowest_plasmon_eV": 16.83, "interband_onset_eV": null, "reflectance_percent": {"450 nm": 49, "550 nm": 50, "633 nm": 52, "650 nm": 53}, "permittivity_at_633_nm": {"ε1": 0.36, "ε2": 19}, "interband_ε2": {"0.5 eV": 63, "0.75 eV": 54, "1 eV": 44, "1.25 eV": 37, "1.5 eV": 28, "2 eV": 18, "3 eV": 15, "5 eV": 9.9}, "colour_CIELAB": {"L*": 76, "a*": 0, "b*": 1, "C*": 1}, "sunlight_absorbed_by_an_opaque_piece_percent": 42, "daylight_through_a_10_nm_film_percent": 24, "width_of_hyperbolic_range_eV": 0.0, "absorption_of_a_small_sphere_in_water_um2_per_um3": {"400 to 700 nm": 14, "700 to 1350 nm": 4.9}, "mean_interband_ε2_from_800_to_2500_nm": 44}, "structure": {"cell": {"a": 4.392, "c": 18.742}, "sites": [["Hf", "2a", 0, 0, 0], ["Hf", "4e", 0, 0, 0.2524], ["Hf", "8g", 0, 0.5, 0.13], ["Bi", "2b", 0, 0, 0.5]], "relaxed_in": "r²SCAN", "starting_structure": "a calculated one from the Alexandria database"}, "ground_state": {"method": "r²SCAN", "program": "dft", "energy_above_hull_meV_per_atom": 57, "magnetic_order": "none"}, "notes_on_the_results": {"notes": ["The free electrons' plasma energy is 2.98 eV (3.2 across c and 2.6 along c). The plasmon is given for light polarised across c, where the crystal conducts best. That polarisation's ε₁ first rises through zero at 1.78 eV, but with an ε₂ of 19 that is too damped to count as a plasmon. The lowest zero that is sharp, or has little loss, is the plasmon at 16.83 eV.", "For light polarised across c, the ε₂ of the transitions between bands is already over 1 at 0.3 eV, the lowest energy that is looked at, so no onset is given. A clear window, in which it stays under 1 just above the plasmon, is looked for only where the plasmon lies under 5 eV.", "At 633 nm, by axis, ε is 1.4 + 19i across c and −1.7 + 19i along c. Depending on the polarisation, it reflects 51% across c and 54% along c, a contrast of 3 points.", "The absorption of a small sphere of it in water has no strong, clear peak between 0.5 and 5 eV, but rises to 53 μm² per μm³ by 5 eV. The sphere's plasmon needs ε₁ near −3.5 and a small ε₂.", "From 2.44 eV to 3.26 eV, ε₁ is negative for one polarisation and positive for another, and that is the widest of several such stretches. But to count as hyperbolic it has to be larger in size than ε₂ in both, and no such range is 0.05 eV wide. Within that stretch it comes nearest at 3.04 eV, where ε is 1.9 + 15i across c and −2.6 + 13i along c."]}, "run_times": {"this_property": ["r²SCAN single point with independent-particle optics (8 atoms, 400 k-points, 200-point k-mesh for the optics, 187 bands, k·p interpolation between the k-points): 2.0 min on 4 vCPUs (Intel Xeon)."]}}